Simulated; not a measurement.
{"formula": "CaMg2Bi2", "space_group": "P-3m1", "property": "relaxed structure and ground state", "method": {"name": "r²SCAN+rVV10", "program": "dft", "spin_orbit_shift_from": {"band gap": "r²SCAN+rVV10+SOC", "formation energy": "r²SCAN+rVV10+SOC"}, "in_general": "The crystal is relaxed with density functional theory in a plane-wave PAW code, using r²SCAN+rVV10, with spin. That is r²SCAN, a meta-GGA functional, with the nonlocal rVV10 term for dispersion forces. DFT starts from a learned potential's guess (PET-MAD or PET-OMat) where that lies near the starting structure, and from the starting structure too where the guess goes far. A few collinear magnetic orders are tried wherever a moment survives, and the relaxation keeps the starting symmetry unless such an order lowers it. All this is at 0 K, for perfectly ordered crystals, without zero-point energy, spin–orbit coupling or a Hubbard U."}, "structure": {"cell": {"a": 4.735, "c": 7.652}, "sites": [["Ca", "1a", 0, 0, 0], ["Mg", "2d", "1/3", "2/3", 0.3715], ["Bi", "2d", "1/3", "2/3", 0.7591]], "relaxed_in": "r²SCAN+rVV10", "starting_structure": "a measured one from the Crystallography Open Database", "before_relaxation": {"space_group": "P-3m1", "cell": {"a": 4.724, "c": 7.651}, "sites": [["Ca", "1a", 0, 0, 0], ["Mg", "2d", "1/3", "2/3", 0.3699], ["Bi", "2d", "1/3", "2/3", 0.7587]]}}, "values": {"volume_Å3_per_atom": 29.72, "density_g_per_cm3": 5.66, "formation_energy_eV_per_atom": -0.698, "cohesive_energy_eV_per_atom": 2.89, "band_gap_eV": 1.05, "least_direct_gap_eV": 1.15, "formation_energy_with_spin_orbit_eV_per_atom": -0.67, "band_gap_with_spin_orbit_eV": 0.47, "magnetic_order": "none"}, "measured": ["Measured at 173 K: a = 4.724 Å and c = 7.651 Å (May et al., Inorganic Chemistry, 2011; COD 4326718). The relaxed volume is 0.5% larger. In the measured cell, the relaxed fractional coordinates put every atom within 0.02 Å of its measured place."], "notes_on_the_results": {"notes": ["Relaxed CaMg₂Bi₂: space group P-3m1, 5 atoms in the primitive cell, 29.72 Å³ per atom, 5.66 g/cm³", "Neighbours: Ca has 6 Bi at 3.30 Å [octahedron]. Mg has 4 Bi (3 at 2.91 and 1 at 2.97 Å) and 3 Mg at 3.37 Å. Bi has 4 Mg (3 at 2.91 and 1 at 2.97 Å) and 3 Ca at 3.30 Å. The shortest Ca–Mg distance is 3.94 Å.", "Formation energy: −0.698 eV per atom, from fcc Ca (space group Fm-3m), hcp Mg (space group P6_3/mmc) and rhombohedral Bi (space group R-3m).", "Magnetism: no moments survive from a start with parallel spins.", "Band gap (r²SCAN+rVV10): 1.05 eV, indirect, from Γ to M. The least direct gap is 1.15 eV, at Γ.", "Band gap in r²SCAN+rVV10, with spin–orbit coupling: 0.47 eV, against 1.05 eV without it. With it the least direct gap is 0.61 eV. The gaps alone don't show whether the coupling has inverted the bands.", "In r²SCAN+rVV10 the coupling raises the formation energy by 0.028 eV per atom, to −0.670."]}, "run_times": {"this_calculation": ["r²SCAN+rVV10 single point, 3 runs (5 atoms): from 4 s (75 k-points) to 7 s (288 k-points) on 4 vCPUs (Intel Xeon), summing to 17 s.", "r²SCAN+rVV10 relaxation (5 atoms, 75 k-points, 5 steps): 7 s on 4 vCPUs (Intel Xeon).", "r²SCAN+rVV10 single point with band energies, 2 runs (5 atoms, 75 k-points): 7 s (bands at 68 k-points) and 11 s (bands at 25 k-points) on 4 vCPUs (Intel Xeon).", "r²SCAN+rVV10+SOC single point with band energies (5 atoms, 75 k-points, bands at 9 k-points): 9 s on 4 vCPUs (Intel Xeon).", "r²SCAN+rVV10+SOC single point with band energies (5 atoms, 75 k-points, with a search for the band edges over many further k-points): 18 s on 16 vCPUs (Intel Xeon).", "Together these used 8.2 vCPU-minutes."]}}